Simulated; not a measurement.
{"formula": "Ag2CdSiTe3Se", "space_group": "Cm", "property": "band gap", "method": {"name": "HSE06, without phonons or spin–orbit coupling, but for the values that name the coupling", "program": "dft", "known_error": "In our tests on 80 compounds of Cu or Ag, HSE06 missed the measured gap by 0.35 eV on average, and was usually too narrow."}, "notes": ["The change that spin–orbit coupling makes to the gap is from HSE06 made self-consistent with it."], "values": {"band_gap_eV": 1.14, "gap_type": "direct", "valence_top_at": "Γ", "conduction_bottom_at": "Γ", "least_direct_gap_eV": 1.14, "band_gap_with_spin_orbit_eV": 0.99, "least_direct_gap_with_spin_orbit_eV": 0.99}, "structure": {"cell": {"a": 8.649, "b": 8.768, "c": 7.509, "beta": 124.24}, "sites": [["Ag", "4b", 0, 0.2339, 0], ["Cd", "2a", 0.508, 0, 0.4807], ["Si", "2a", 0.0165, 0, 0.4788], ["Te", "2a", 0.6615, 0, 0.2288], ["Te", "4b", 0.1205, 0.2275, 0.7269], ["Se", "2a", 0.1258, 0, 0.262]], "relaxed_in": "r²SCAN+rVV10", "starting_structure": "a calculated one from the Open Quantum Materials Database"}, "ground_state": {"method": "r²SCAN+rVV10", "program": "dft", "energy_above_hull_meV_per_atom": 41, "band_gap_eV": 0.68, "band_gap_with_spin_orbit_eV": 0.56, "magnetic_order": "none"}, "run_times": {"this_property": ["HSE06 single point with band energies, 2 runs (8 atoms): 20 s (16 k-points, bands at 1 k-point) and 42 s (75 k-points, bands at 4 k-points) on 16 vCPUs (AMD EPYC).", "HSE06 single point (8 atoms, 75 k-points): 79 s on 16 vCPUs (AMD EPYC).", "HSE06+SOC single point with band energies (8 atoms, 16 k-points, bands at 1 k-point): 2.3 min on 16 vCPUs (AMD EPYC).", "Together these used 75 vCPU-minutes."]}}